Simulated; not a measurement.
{"formula": "Sr3TiIrO7", "space_group": "I4mm", "property": "band gap", "method": {"name": "HSE06, without phonons or spin–orbit coupling", "program": "dft", "known_error": "In our tests HSE06 and r²SCAN disagreed on which magnets are half-metals, as on Co₂MnSi and Co₂FeSi, and we have no test of one spin's gap against measurement."}, "notes": ["HSE06 exaggerates a metal's splitting of the spins, and can make a half-metal of one that really has no such gap, or no moments.", "The calculation keeps the crystal's symmetry, so it could miss a gap that needs orbitals or charges to order, or atoms to pair.", "Spin–orbit coupling, which is left out, can open a gap in a partly filled 4d or 5d shell.", "An atomic sphere holds only a third to three quarters of a 4d or 5d ion's spin.", "The remaining notes are on the crystal's structure and ground state.", "Without a U, r²SCAN can turn an insulating oxide or halide with moments into a metal.", "The magnetic orders were compared without spin–orbit coupling, which is strong on Ir, and can change which is lowest.", "r²SCAN can give a metal moments that are too large, or that the real one lacks, and can choose the wrong order."], "caution": "The crystal's structure or ground state is in some doubt; see the notes after the results.", "values": {"band_gap_eV": 0.0, "gap_of_one_spin_eV": 1.35, "sizes_of_the_largest_moments_within_atomic_spheres_μB": {"Ir": 0.48, "O": 0.16}}, "structure": {"cell": {"a": 3.918, "c": 20.424}, "sites": [["Sr", "2a", 0, 0, 0], ["Sr", "2a", 0, 0, 0.1823], ["Sr", "2a", 0, 0, 0.3693], ["Ti", "2a", 0, 0, 0.5859], ["Ir", "2a", 0, 0, 0.7816], ["O", "2a", 0, 0, 0.4907], ["O", "2a", 0, 0, 0.6822], ["O", "2a", 0, 0, 0.8812], ["O", "4b", 0, 0.5, 0.0871], ["O", "4b", 0, 0.5, 0.2792]], "relaxed_in": "r²SCAN", "starting_structure": "a calculated one, made by putting other elements into a structure from the Materials Project or the Crystallography Open Database and relaxing it with the learned potential PET-OMat"}, "ground_state": {"method": "r²SCAN", "program": "dft", "energy_above_hull_meV_per_atom": 22, "band_gap_eV": 0.0, "band_gap_with_spin_orbit_eV": 0.0, "magnetic_order": "ferromagnetic", "kind_of_order_is_decided_in_this_method": false}, "notes_on_the_results": {"notes": ["It is a half-metal in HSE06: the majority spin has a gap of 1.35 eV, with the Fermi level about 0.7 eV above the gap's lower edge.", "In r²SCAN it isn't a half-metal.", "The remaining notes are on the crystal's structure and ground state.", "The magnetic order is undecided, since the lowest states are too close to rank with confidence.", "The Ir ions lie on a symmetry axis and, by a rough count from the net moment, may have their d level partly filled. Uniform strains that split it led to no clearly lower state, but no run started from a Jahn–Teller distortion that alternates from ion to ion. So r²SCAN could have missed a gap that needs such a distortion, or an order of the orbitals or charges.", "Spin–orbit coupling takes the ground state's largest spin moment from 0.46 to 0.25 μB."]}, "run_times": {"this_property": ["HSE06 single point with band energies, 2 runs (12 atoms, 147 k-points, bands at 6 k-points, spin-polarised): 70 to 72 s each on 16 vCPUs (AMD EPYC).", "PBEsol+U single point, 4 runs (12 atoms, 25 k-points, spin-polarised): 6 to 16 s each on 4 vCPUs (AMD EPYC), summing to 39 s.", "PBEsol+U search for the lowest filling of the orbitals (12 atoms, 25 k-points, spin-polarised, light settings): 56 s on 4 vCPUs (AMD EPYC).", "Together these used 44 vCPU-minutes."]}}